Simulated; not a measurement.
{"formula": "Cs2Cu2PaS4", "space_group": "C2/m", "property": "refractive index and optical absorption", "method": {"name": "r²SCAN+rVV10 by independent particles, moved to HSE06's gap, without excitons, local fields, phonons or spin–orbit coupling", "program": "dft", "known_error": "In our test on PbTe, whose gap spin–orbit coupling nearly closes, this method falsely made it a solar cell of 28% efficiency."}, "notes": ["Spin–orbit coupling, which is left out, splits a partly filled f shell, and may change the gap and this spectrum markedly.", "The onsets share the error of HSE06's gap. We have no test on such magnets, and in our tests on four magnetic dioxides of actinides HSE06 missed the measured gap by 0.3 eV on average.", "The remaining notes are on the crystal's structure and ground state.", "Few compounds of Pa have been made, so a missing competing phase is likelier than usual.", "A partly filled 5f shell has several states in r²SCAN, and a calculation can end in one that is up to 0.1 eV per atom above the lowest, with another gap and another ranking of the magnetic orders.", "r²SCAN puts the filled 5f levels of protactinium too high and the empty ones too low, so the real gap may be much wider than r²SCAN's.", "The ground state's two gaps alone don't show whether spin–orbit coupling has inverted the bands.", "r²SCAN+rVV10 can choose the wrong magnetic order, or give one to a crystal that really has none."], "caution": "Some of these results are doubtful; see the notes after them.", "values": {"refractive_index_at_long_wavelengths": 2.6, "electronic_permittivity": 6.84, "refractive_index_at_589_nm": 1.97, "refractive_index_at_589_nm_by_polarisation": {"along b": 1.25, "nearly perpendicular to the ab plane": 2.13, "at 4° from a": 2.52}, "birefringence_at_long_wavelengths": 0.635, "birefringence_at_589_nm": 1.268, "abbe_number": null, "onset_of_direct_absorption_at_1_per_μm_eV": 1.62, "onset_above_band_gap_eV": 0.21, "onset_of_direct_absorption_at_10_per_μm_eV": 1.77, "direct_absorption_at_589_nm_per_μm": 15, "efficiency_of_an_ideal_solar_cell_0.5_μm_thick_by_direct_absorption_percent": 26.6}, "structure": {"cell": {"a": 14.501, "b": 3.926, "c": 8.135, "beta": 108.2}, "sites": [["Cs", "4i", 0.1393, 0, 0.5575], ["Cu", "4i", 0.3215, 0, 0.0197], ["Pa", "2a", 0, 0, 0], ["S", "4i", 0.1951, 0, 0.1497], ["S", "4i", 0.4755, 0, 0.221]], "relaxed_in": "r²SCAN+rVV10", "starting_structure": "a calculated one from the Alexandria database"}, "ground_state": {"method": "r²SCAN+rVV10", "program": "dft", "energy_above_hull_meV_per_atom": 0, "magnetic_order": "antiferromagnetic"}, "notes_on_the_results": {"notes": ["Spin–orbit coupling takes much of r²SCAN+rVV10's gap, so this spectrum, which lacks it, may be far from the real one.", "Every transition is moved up by 1.34 eV, which makes the least direct gap 1.52 eV, as in HSE06. The band gap in HSE06 is 1.41 eV, and without phonons nothing is absorbed between the two.", "The transition across r²SCAN+rVV10's least direct gap is forbidden or nearly so: its Kane energy 2|p|²/m is under 0.01 eV. No transition at that point up to 3.0 eV higher has a mean Kane energy of 1 eV.", "Some polarisation reaches 1 per μm at 1.53 eV, and at 1.83 eV all of them do, a spread of 0.29 eV. The first polarisation lies at 5° from a and the last at 34° from c, 79° apart.", "Up to 9 eV, the mean ε₂, smoothed by 0.1 eV, has peaks of 8.6 at 1.9 eV, 3.2 at 2.4 eV and 4.8 at 4.8 eV.", "Light of 589 nm lies above the direct gap, so the index there is the real part of a complex one, which we haven't tested and which can change fast with the wavelength. The mean index doesn't rise from 656 nm to 486, where it is 3.08 and 2.12, so it has no Abbe number.", "The mean indices, the absorption, its onsets and the efficiency are from n and k averaged over the three principal polarisations, whose permittivities are the eigenvalues of the complex tensor. The electronic permittivity is the mean of those eigenvalues in the static limit, and so needn't be the mean index squared. At 589 nm the three polarisations have indices of 1.25, 2.15 and 2.50, and coefficients 4πk/λ of 29, 14 and 2.1 per μm. The principal polarisations aren't all linear here, so their indices differ from those of linear ones, which give the birefringence. The onsets that are given for single polarisations are for linear ones, which needn't be these. Where the polarisations differ much, a real film or powder can be far from their mean, depending on its grains' size and orientation. Strong transitions at lower photon energies push at least one polarisation's ε₁ near or below zero there. Local fields and those transitions' lifetimes would move and weaken that resonance, so the values at this wavelength are only rough.", "Sunlight (AM1.5G) offers 32.4 mA/cm² above the band gap of 1.41 eV, of which a film 500 nm thick on a mirror, with no reflection at its front, absorbs 26.1 by direct transitions. With only the radiative loss of a perfect absorber with that gap, a film's efficiency would be 26.6%. That is as uncertain as the absorption near the edge.", "The shift exceeds the gap that it corrects, so the strength of the absorption near the edge is uncertain. Where that absorption is strong, the index is uncertain too, even at long wavelengths. In a magnet one shift for all transitions is crude, and those within an ion's own shell, which colour many such crystals, are missing. With Pa, spin–orbit coupling could lower the edge by anything from almost nothing to about 1.2 eV, and no value from this spectrum is corrected for that. If p, d or f levels of Pa form a band edge, spin–orbit coupling mixes them, which can brighten a weak or forbidden transition, though not one that parity forbids, and can shrink the spread between polarisations. r²SCAN+rVV10 misplaces the f levels of Pa, so the transitions from or to them are unreliable.", "The remaining notes are on the crystal's structure and ground state.", "The ground state's moments on protactinium are the spins alone, without the orbital moments that spin–orbit coupling brings. The real moments on protactinium, and their order, may be quite different, or they may vanish."]}, "run_times": {"this_property": ["HSE06 single point with band energies (18 atoms, 24 k-points, bands at 5 k-points, spin-polarised): 16 min on 16 vCPUs (Intel Xeon).", "HSE06 single point with band energies (18 atoms, 24 k-points, bands at 5 k-points, spin-polarised): 6.3 min on 32 vCPUs (Intel Xeon).", "PBEsol+U single point, 2 runs (18 atoms, 12 k-points, spin-polarised): 28 to 96 s each on 4 vCPUs (Intel Xeon).", "PBEsol+U search for the lowest filling of the orbitals (18 atoms, 12 k-points, spin-polarised, light settings): 39 s on 4 vCPUs (Intel Xeon).", "r²SCAN+rVV10 single point with independent-particle optics, 2 runs (18 atoms, 240 k-points, spin-polarised): 6.1 min (1 k-point for the optics, 47 empty bands) and 45 min (105 empty bands, k·p interpolation between the k-points) on 16 vCPUs (Intel Xeon).", "Together these used 21 vCPU-hours."]}}